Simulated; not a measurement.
{"formula": "Ni2TiIn", "space_group": "Fm-3m", "property": "phonon-limited electrical resistivity", "method": {"name": "Harmonic phonons and their coupling to the electrons by linear response in r²SCAN, without spin–orbit coupling, and then the Boltzmann equation, whose result our own script scales to the converged plasma energy", "program": "dft", "known_error": "In our tests it gave 0.35 to 1.6 times the measured resistivities of 37 compounds, and typically 0.85 times."}, "notes": ["The mesh of phonons stands for a supercell 13 Å wide. The electrons' smearing of 0.4 eV, with which the phonons were calculated, can hide a weak charge-density wave. For the sums over the Fermi surface, the phonons and their coupling were interpolated onto a much denser mesh.", "Spin fluctuations are left out, and if they are strong here they would add to the resistivity.", "In our tests on 20 superconductors, λ in r²SCAN was typically 1.5 times the value inferred from experiment."], "caution": "Some of these results are doubtful; see the notes after them.", "values": {"resistivity_300K_microohm_cm": 55, "resistivity_rise_300K_percent_per_K": 0.35, "resistivity_77K_microohm_cm": 11, "resistivity_of_8nm_wire_along_best_of_three_axes_300K_microohm_cm": 63, "current_weighted_mean_free_path_300K_nm": 2.1, "drude_lifetime_300K_fs": 5.7, "electronic_thermal_conductivity_by_wiedemann_franz_300K_W_per_m_K": 13, "plasma_energy_eV": 3.9, "root_mean_square_fermi_speed_1e6_m_per_s": 0.31, "states_of_both_spins_at_fermi_level_per_eV_per_atom": 0.86, "electron_phonon_coupling_lambda": 0.66, "transport_electron_phonon_coupling": 0.78, "phonon_energy_below_which_half_of_the_transport_coupling_lies_meV": 8.2, "phonon_energy_below_which_half_of_the_resistivity_at_77K_lies_meV": 7.4}, "structure": {"cell": {"a": 6.067}, "sites": [["Ni", "8c", 0.25, 0.25, 0.25], ["Ti", "4a", 0, 0, 0], ["In", "4b", 0.5, 0.5, 0.5]], "relaxed_in": "r²SCAN", "starting_structure": "a calculated one from the Materials Project"}, "ground_state": {"method": "r²SCAN", "program": "dft", "energy_above_hull_meV_per_atom": 22, "magnetic_order": "none"}, "notes_on_the_results": {"notes": ["In μΩ cm, the resistivity is 1207 times the transport coupling, λ_tr, over the square of the plasma energy in eV, times 0.98 for how fully 300 K excites the phonons, and times 0.93 for the rest: the current favours the states that scatter least, and the bands change within kT of the Fermi level. The rise with temperature and the value at 77 K are by Ziman's formula, which at 77 K lay 10 to 80% above the full Boltzmann equation in our tests.", "The mean free path is so short that a real crystal's resistivity would begin to saturate, below the value given. The wire is a square one along an edge of the cubic cell, whose walls scatter every electron diffusely. Wires in other directions may differ: in our two tests on cubic metals, they gave up to 7% more in NiAl, and about twice as much in ReO₃.", "The mean free path isn't scaled to the converged plasma energy, and its convergence with the mesh for the Fermi surface wasn't checked. With an eighth of the points on the mesh for the Fermi surface, the resistivity comes out 1% lower, and the wire's differs by 1%. The full mesh's density of states is within 3% of the converged one. The phonons' own mesh wasn't refined. The phonons were calculated directly at none of the wavevectors that would double the primitive cell, so an instability there could be missed.", "The remaining notes are on the crystal's structure and ground state.", "Learned potentials relaxed some other structures of this formula and put them higher, and DFT didn't calculate them, so one may still be lower."]}, "run_times": {"this_property": ["r²SCAN single point (4 atoms, 6×6×6 k-mesh): 2 s on 4 vCPUs (AMD EPYC 9R45).", "r²SCAN relaxation (4 atoms, 9×9×9 k-mesh, 4 steps): 6 s on 4 vCPUs (AMD EPYC 9R45).", "r²SCAN relaxation (4 atoms, 16×16×16 k-mesh, 2 steps): 3 s on one H100 GPU.", "r²SCAN DFPT electron–phonon coupling with its ground state, Boltzmann resistivity and Eliashberg equations (4 atoms, 9×9×9 k-mesh, 3×3×3 q-mesh, 24×24×24 fine k- and q-mesh): 7.4 min on 16 vCPUs (AMD EPYC).", "Together these used 2.0 vCPU-hours and 3 s of an H100."]}}